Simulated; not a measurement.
{"formula": "C6H6O6U", "space_group": "Pnnm", "property": "lattice thermal conductivity", "of": {"temperature_K": 300}, "method": {"name": "harmonic phonons by finite displacements in r²SCAN+rVV10", "program": "Our DFT code for the forces and phonopy 4.13 for the interpolation, with our own scripts for the force constants and sums", "known_error": "In our tests of r²SCAN, 11 of 136 crystals with a measured structure had an imaginary mode, and in 7 crystals whose lowest mode was at 20i to 73i cm⁻¹, VASP's lay within 9 cm⁻¹ of it."}, "notes": ["The vibrations are calculated without spin–orbit coupling, which can shift them with such heavy atoms.", "The remaining notes are on the crystal's structure and ground state.", "The gap in r²SCAN+rVV10 is typically 20 to 30% too narrow, by our tests.", "With spin–orbit coupling a gap in r²SCAN+rVV10 is usually too narrow, so it needn't be nearer the real one than the gap without."], "caution": "Some of these results are doubtful; see the notes after them.", "structure": {"cell": {"a": 9.785, "b": 13.15, "c": 6.594}, "sites": [["U", "4g", 0.2167, 0.0249, 0], ["H", "4g", 0.0821, 0.3854, 0], ["H", "4g", 0.0969, 0.5654, 0], ["H", "4g", 0.1826, 0.742, 0], ["H", "4g", 0.3194, 0.2989, 0], ["H", "4g", 0.3671, 0.6909, 0], ["H", "4g", 0.4288, 0.414, 0], ["C", "4g", 0.0177, 0.1892, 0], ["C", "4g", 0.0272, 0.6291, 0], ["C", "4g", 0.0748, 0.7239, 0], ["C", "4g", 0.4208, 0.3319, 0], ["C", "4g", 0.4673, 0.7258, 0], ["C", "4g", 0.4702, 0.8377, 0], ["O", "4g", 0.0298, 0.9021, 0], ["O", "4g", 0.1456, 0.2002, 0], ["O", "4g", 0.3554, 0.8829, 0], ["O", "4g", 0.4182, 0.114, 0], ["O", "8h", 0.2139, 0.0251, 0.2687]], "relaxed_in": "r²SCAN+rVV10", "starting_structure": "a measured one from the Crystallography Open Database"}, "values": {"conductivity_W_per_m_K": null}, "ground_state": {"method": "r²SCAN+rVV10", "program": "our DFT code", "energy_above_hull_meV_per_atom": 230, "magnetic_order": "none"}, "notes_on_the_results": {"notes": ["No conductivity was calculated, since the Boltzmann equation needs every phonon to be real.", "There are imaginary modes at 8 of the 8 wavevectors that were calculated. The lowest calculated mode is 88i cm⁻¹ at Γ. It has 41% of its kinetic energy on C, 38% on H and 20% on O, and moves the atoms mostly along c. H moves furthest. So the crystal would distort at 0 K, unless zero-point motion prevents it. Heat can make such a structure stable, which harmonic phonons can't show.", "The remaining notes are on the crystal's structure and ground state.", "Its volume ends 7% smaller and its cell's c ends 7% shorter than in the measured structure from which it began. The calculation leaves out thermal and zero-point expansion.", "The ground state's band edges weren't searched for again with spin–orbit coupling, so its gap with that may be too wide."]}, "run_times": {"this_property": ["Our DFT code, r²SCAN+rVV10 single point, 304 runs: from 29 s (76 atoms, 32 k-points) to 4.0 min (152 atoms, 16 k-points) on 16 vCPUs, summing to 8.2 h.", "Our DFT code, r²SCAN DFPT permittivity and Born charges with their ground state (76 atoms, 16 k-points, 16-point k-mesh for the field's response in a reduced basis): 11 min on 16 vCPUs (Intel Xeon).", "phonopy, phonon spectrum and thermal properties from given force constants (76 atoms): 22 s on 4 vCPUs (AMD EPYC).", "phonopy, phonon density of states from given force constants (76 atoms): 5 s on 4 vCPUs (AMD EPYC).", "Together these used 135 vCPU-hours."]}}